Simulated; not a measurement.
{"formula": "NaLaCl4", "space_group": "C2/c", "property": "relaxed structure and formation energy", "method": {"name": "r²SCAN+rVV10", "program": "dft"}, "notes": ["A learned potential took the relaxation's first steps, and DFT finished it. No distortion of lower symmetry was looked for, except any that an order of spins or orbitals brings, so the crystal may be unstable against one.", "The hull is built from a list of measured and predicted phases of these elements, in the same method. Most of those were relaxed by a learned potential and then loosely by DFT, which in a few left the potential's cell as it was.", "A label such as Cl1 counts that element's sites, in the structure's order.", "The formation energy is relative to bcc Na, double hcp La and Cl₂ molecules.", "The gap of a halide in r²SCAN+rVV10 is typically 25 to 35% too narrow, by our tests."], "values": {"formation_energy_eV_per_atom": -2.603, "energy_above_hull_meV_per_atom": 26, "cohesive_energy_eV_per_atom": 4.37, "band_gap_eV": 4.6, "gap_is_direct": false, "least_direct_gap_eV": 4.63, "density_g_per_cm3": 3.25, "volume_Å3_per_atom": 25.9, "magnetic_order": "none", "dimensions_of_bonding": 3, "is_polar": false, "nearest_neighbours_Å": {"Na–Cl": 2.69, "La–Cl": 2.87}, "neighbours": {"Na": "6 Cl (2 at 2.69, 2 at 2.72 and 2 at 2.83 Å)", "La": "8 Cl at 2.87 to 2.98 Å", "Cl1": "1 Na at 2.69 Å and 2 La at 2.87 and 2.90 Å", "Cl2": "2 Na at 2.72 and 2.83 Å and 2 La at 2.92 and 2.98 Å"}, "shortest_distances_of_other_pairs_Å": {"Na–Na": 3.88}, "lowest_mixture_of_other_formulas": [{"formula": "LaCl3", "space_group": "P6_3/m", "share_of_atoms": 0.667, "formation_energy_eV_per_atom": -2.871, "structure_is_from": "the Materials Project"}, {"formula": "NaCl", "space_group": "Fm-3m", "share_of_atoms": 0.333, "formation_energy_eV_per_atom": -2.147, "structure_is_from": "the Materials Project"}], "energy_above_that_mixture_meV_per_atom": 26}, "structure": {"cell": {"a": 8.745, "b": 13.458, "c": 6.764, "beta": 128.67}, "sites": [["Na", "4e", 0, 0.071, 0.25], ["La", "4e", 0, 0.6314, 0.25], ["Cl", "8f", 0.1406, 0.2095, 0.1147], ["Cl", "8f", 0.2203, 0.4634, 0.2469]], "relaxed_in": "r²SCAN+rVV10", "before_relaxation": {"source": "a calculated one from the Alexandria database", "space_group": "C2/c", "cell": {"a": 9.061, "b": 13.584, "c": 6.923, "beta": 130.04}, "sites": [["Na", "4e", 0, 0.0808, 0.25], ["La", "4e", 0, 0.6305, 0.25], ["Cl", "8f", 0.1533, 0.213, 0.1231], ["Cl", "8f", 0.2215, 0.4677, 0.2428]]}}, "notes_on_the_results": {"notes": ["Through its 6 Cl, Na shares edges with 2 Na and 4 La, and corners with 4 La. Through its 8 Cl, La shares edges with 4 Na and 4 La, and corners with 4 Na.", "Another structure of this formula, one built by analogy with a form of NaGdCl₄, in space group P-1, lies 25 meV per atom above the crystal.", "No moments survive from a start with parallel spins.", "The band gap is indirect, from Γ to a point near k = (0.04, 0, −0.43). The least direct gap lies at Γ. Here k is in the reciprocal axes of the conventional cell."], "on_the_method": {"known_error": "On compounds with a large volume per atom in our tests, it missed measured formation enthalpies by 0.06 eV per atom and volumes by 1.7% on average. Its competing phases and elements may have used any of our builds. Put on one zero, their energies agreed within 0.13 meV per atom in nine of ten, but about one magnetic run in fifty ended in another state."}}, "run_times": {"relaxation_and_ground_state": ["The learned potential PET-MAD, first guess at the structure, which DFT may not use (12 atoms): 16 s on 4 vCPUs (AMD EPYC).", "r²SCAN+rVV10 single point (12 atoms, 36 k-points, spin-polarised): 21 s on 4 vCPUs (Intel Xeon).", "r²SCAN+rVV10 single point (12 atoms, 150 k-points): 9 s on 16 vCPUs (Intel Xeon).", "r²SCAN+rVV10 relaxation (12 atoms, 36 k-points, 6 steps): 8 s on 16 vCPUs (Intel Xeon).", "r²SCAN+rVV10 single point with band energies, 2 runs (12 atoms, 36 k-points): 6 s (bands at 82 k-points) and 9 s (bands at 36 k-points) on 16 vCPUs (Intel Xeon).", "Together these used 11 vCPU-minutes."]}}